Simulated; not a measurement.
{"formula": "CdIn2Se4", "space_group": "I-42m", "property": "large polarons", "method": {"name": "r²SCAN+rVV10, by Fröhlich's model and Feynman's solution of it, from the band masses, the Born charges and the vibrations at Γ, with the response to a field in r²SCAN", "program": "dft", "known_error": "In our tests on six simple semiconductors and halides, the electrons' coupling lay within 20% of the value that follows from measurements in five (listed by Devreese, arXiv:cond-mat/0004497) and was half of it in CuCl (whose measured phonon we took from memory), and holes, edges of d or f bands and compounds of Pb, Bi or Po weren't tested."}, "notes": ["Spin–orbit coupling is left out. Where an edge is made of the levels of In or Se, other than s levels, it can change that carrier's mass severalfold, and the other values change with the mass.", "Masses are in electron masses, at the polar phonons' energy from each band edge, and α is the Fröhlich coupling. The model leaves out short-range forces, which can trap a carrier whatever its α.", "The remaining notes are on the crystal's structure and ground state.", "The gap in r²SCAN+rVV10 is typically 20 to 30% too narrow, by our tests."], "caution": "Some of these results are doubtful; see the notes after them.", "values": {"electron_frohlich_coupling": 0.45, "electron_polaron_binding_meV": 10, "electron_polaron_mass_m_e": 0.14, "hole_frohlich_coupling": 0.972, "hole_polaron_binding_meV": 23, "hole_polaron_mass_m_e": 0.69, "mean_longitudinal_polar_phonon_meV": 23}, "structure": {"cell": {"a": 5.789, "c": 11.852}, "sites": [["Cd", "2a", 0, 0, 0], ["In", "4d", 0, 0.5, 0.25], ["Se", "8i", 0.2226, 0.2226, 0.3845]], "relaxed_in": "r²SCAN+rVV10", "starting_structure": "a calculated one from the Materials Project"}, "ground_state": {"method": "r²SCAN+rVV10", "program": "dft", "energy_above_hull_meV_per_atom": 0, "magnetic_order": "none"}, "notes_on_the_results": {"notes": ["ε∞ is 6.80 and ε₀ is 10.3, and 1/ε∞ − 1/ε₀, as a mean over directions, is 0.0501. The longitudinal polar modes that screen most lie between 10 and 29 meV.", "Electrons, at Γ: the conductivity mass is 0.13, and α uses ⟨√m⟩² = 0.13. Summed over the polar modes, α is 0.45, and with a mean phonon of 23 meV the length √(ħ/2mω) is 35.5 Å. The polaron is bound by 10.4 meV, and its mass is 0.14.", "Holes, at Γ: the conductivity mass is 0.57, and α uses ⟨√m⟩² = 0.61, over 2 bands. Summed over the polar modes, α is 0.97, and with a mean phonon of 23 meV the length √(ħ/2mω) is 16.4 Å. The polaron is bound by 22.7 meV, and its mass is 0.69. By direction and band, the masses run from about 0.12 to 5.2 or more, so one mass stands for them only roughly.", "With so narrow a calculated gap, ε∞ and a light band's mass can be far off, and the polarons' values with them."]}, "run_times": {"this_property": ["r²SCAN+rVV10 finite-difference Γ-point phonons with their ground state (7 atoms, 147 k-points): 88 s on 4 vCPUs (AMD EPYC 9R45).", "r²SCAN DFPT permittivity and Born charges with their ground state (7 atoms, 147 k-points, further k-points of its own for the field's response): 3.1 min on 4 vCPUs (Intel Xeon Platinum 8259CL).", "r²SCAN+rVV10 single point with band energies (7 atoms, 75 k-points, bands at 49 k-points): 22 s on 4 vCPUs (Intel Xeon).", "Together these used 20 vCPU-minutes."]}}